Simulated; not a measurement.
{"formula": "SrMg3Si3", "space_group": "Cmcm", "property": "electron–phonon coupling and superconductivity", "method": {"name": "An attempt at harmonic phonons and their coupling to the electrons by linear response in r²SCAN, without spin–orbit coupling, and then at the isotropic Eliashberg equations, with an assumed μ* of 0.13, the conventional value (arXiv:cond-mat/9604124), which we take at the phonons' root mean square energy", "program": "dft"}, "notes": ["The DFT code relaxed the crystal again in r²SCAN, where its volume is the same. Linear response gave its harmonic phonons and their coupling to the electrons, on a mesh that stands for a supercell 13 Å wide. The electrons' smearing of 0.4 eV, with which the phonons were calculated, can hide a weak charge-density wave. For the sums over the Fermi surface, the phonons and their coupling were interpolated onto a much denser mesh."], "caution": "Some of these results are doubtful; see the notes after them.", "values": {"electron_phonon_coupling_lambda": null, "superconducting_temperature_K": null}, "structure": {"cell": {"a": 4.543, "b": 30.3, "c": 4.476}, "sites": [["Sr", "4c", 0, 0.0561, 0.25], ["Mg", "4c", 0, 0.6458, 0.25], ["Mg", "4c", 0, 0.7496, 0.25], ["Mg", "4c", 0, 0.8538, 0.25], ["Si", "4c", 0, 0.1979, 0.25], ["Si", "4c", 0, 0.4048, 0.25], ["Si", "4c", 0, 0.483, 0.25]], "relaxed_in": "r²SCAN", "starting_structure": "a calculated one, made by putting other elements into a structure from the Materials Project or the Crystallography Open Database and relaxing it with the learned potential PET-OMat"}, "ground_state": {"method": "r²SCAN", "program": "dft", "energy_above_hull_meV_per_atom": 4, "magnetic_order": "none"}, "notes_on_the_results": {"notes": ["No value is given. Its Fermi surface has features that are too fine for the mesh. There were 2 runs, in which the phonons' mesh, the k-points and the Fermi surface's mesh stood for supercells of the following widths. At 13, 27 and 81 Å, the Fermi surface wasn't well resolved, and λ was 0.28. At 13, 27 and 107 Å, the same happened. No larger mesh was tried, by our limits on a calculation's memory and time.", "The run's numbers follow all the same. They may be far off.", "Coupling: λ = 0.28, with 0.14 states per eV per atom at r²SCAN's Fermi level. The phonons that couple have a logarithmic mean of 20.3 meV and a root mean square of 25.4 meV, so λ⟨ω²⟩ = 181 meV². That product goes inversely as the mass of the atoms that move, so it weighs light atoms most, and compares the strength of scattering only between crystals of like masses. The highest phonon is 53.3 meV.", "Phonons under 20.2 meV give half of λ. By wavevector, the 27% of the zone that couples most strongly gives half. The three lowest of the 42 branches give 14%. By the atoms that move, Sr gives 0.07, Mg gives 0.09 and Si gives 0.13.", "Transition: the isotropic Eliashberg equations give none down to 0.1 K with an assumed repulsion of μ* = 0.13, or even 0.10. The anisotropic equations, which let the gap vary over the Fermi surface as it can in a clean crystal, and follow the density of states away from the Fermi level, give 0.27 K.", "The coupling makes the electrons 1 + λ = 1.28 times as heavy, and with that their heat capacity over the temperature is γ = 3.02 mJ/(mol K²) per formula unit. The bands alone give a plasma energy of E = 2.4 eV and a Fermi speed of v = 0.59 × 10⁶ m/s, in the mean over directions. With no isotropic transition, no gap, penetration depth or coherence length is given.", "With an eighth of the points on the mesh for the Fermi surface, λ comes out 2% lower. The density of states on the mesh for the Fermi surface is 18% above the converged one, so λ is probably about as much too high. The figure that is given for the states at the Fermi level is the converged one, and not the mesh's. These numbers are from the run at 13, 27 and 107 Å. The phonons were calculated directly at none of the wavevectors that would double the primitive cell, so an instability there could be missed."], "on_the_method": {"known_error": "In our tests on 39 superconductors it gave 0.3 to 5.5 times the measured transition temperature, and typically 1.3 times, on 20 its λ was typically 1.5 times the value inferred from experiment, and a few metals that hardly superconduct, or don't, got transitions of up to 12 K. Those runs had passed the checks that this one failed."}}, "run_times": {"this_property": ["r²SCAN single point (14 atoms, 30 k-points): 11 s on 4 vCPUs (Intel Xeon).", "r²SCAN single point (14 atoms, 288 k-points): 4 s on 16 vCPUs (AMD EPYC).", "r²SCAN relaxation (14 atoms, 140 k-points, 4 steps): 9 s on 16 vCPUs (Intel Xeon).", "r²SCAN DFPT electron–phonon coupling with its ground state, Boltzmann resistivity and Eliashberg equations, 2 runs (14 atoms, 72 k-points, 9-point q-mesh): 75 min (4,608-point fine k- and q-mesh) and 82 min (1,944-point fine k- and q-mesh) on 60 vCPUs (Intel Xeon).", "Together these used 157 vCPU-hours."]}}